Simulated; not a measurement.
{"formula": "Ag1.75Cu0.25ZnSiS4", "space_group": "Pc", "property": "random alloy", "of": {"alloy": "(Ag1-xCux)2ZnSiS4", "x": 0.125}, "method": {"name": "r²SCAN on a special quasirandom cell of 128 atoms, at 0 K and without the entropy of mixing; the gap is HSE06's without spin–orbit coupling, self-consistent on one k-point, plus what a dense mesh adds in the end members, and with degenerate band edges averaged", "program": "The DFT code, and icet 4.0 for the arrangement", "known_error": "In our tests on 80 compounds of Cu or Ag, HSE06 missed the measured gap by 0.35 eV on average, and was usually too narrow."}, "notes": ["In our tests two codes' mixing energies differed by up to 1.3 meV per atom, which here would be 0.05 eV in the interaction parameter.", "The cell holds only 4 Cu atoms, so it is a rough stand-in for a random alloy, above all for the bowing.", "The distances are means over each shared site's 4 nearest atoms.", "Cu is spread evenly over 2 kinds of site, though real atoms may prefer one.", "The formation energy is relative to fcc Ag, fcc Cu, hcp Zn, diamond Si and orthorhombic S₈.", "Coordinates of k are in the reciprocal axes of the conventional cell."], "values": {"band_gap_eV": 2.92, "band_gap_with_spin_orbit_eV": 2.91, "gap_type": "indirect", "valence_top_at": "zone-boundary point k = (0, 0.5, 0)", "conduction_bottom_at": "Γ", "least_direct_gap_eV": 3.05, "bowing_at_this_x_eV": 0.5, "end_members_gaps_in_this_structure_eV": {"Ag2ZnSiS4": 2.96, "Cu2ZnSiS4": 3.06}, "mixing_energy_meV_per_atom": 4.9, "interaction_parameter_eV_per_shared_site": 0.181, "formation_energy_eV_per_atom": -0.618, "density_g_per_cm3": 4.33, "volume_Å3_per_atom": 20.45, "volume_above_vegards_law_percent": -0.1, "mean_nearest_neighbour_distances_Å": {"Ag–S": 2.55, "Cu–S": 2.35}}, "structure": {"cell": {"a": 6.386, "b": 6.537, "c": 10.074, "beta": 128.9}, "sites": [[{"Ag": 0.875, "Cu": 0.125}, "2a", 0, 0.153, 0], [{"Ag": 0.875, "Cu": 0.125}, "2a", 0.2351, 0.3216, 0.7477], ["Zn", "2a", 0.7422, 0.3156, 0.2418], ["Si", "2a", 0.4981, 0.1828, 0.4949], ["S", "2a", 0.1529, 0.1961, 0.4836], ["S", "2a", 0.4049, 0.3179, 0.2707], ["S", "2a", 0.613, 0.1279, 0.005], ["S", "2a", 0.8217, 0.339, 0.7208]], "relaxed_in": "r²SCAN", "starting_structure": "one between the relaxed Ag2ZnSiS4 and Cu2ZnSiS4, both begun in the structure of Ag2ZnSiS4, which is a calculated one from the Materials Project"}, "ground_state": {"method": "r²SCAN", "program": "dft", "energy_above_hull_meV_per_atom": 5}, "notes_on_the_results": {"notes": ["The bowing is of the gap from zone-boundary point k = (0, 0.5, 0) to Γ, which is 2.96 eV in Ag2ZnSiS4 and 3.13 in Cu2ZnSiS4.", "The structure is the supercell's average, in Ag2ZnSiS4's symmetry, and the atoms lie up to 0.25 Å from its sites. A learned potential took the relaxation's first steps, and DFT finished it."]}, "run_times": {"this_property": ["r²SCAN single point (16 atoms, 36 k-points, spin-polarised): 26 s on 4 vCPUs (AMD EPYC).", "r²SCAN single point (16 atoms, 120 k-points): 10 s on 16 vCPUs (AMD EPYC).", "r²SCAN relaxation (16 atoms, 36 k-points, 4 steps): 7 s on 16 vCPUs (AMD EPYC).", "r²SCAN single point with band energies (16 atoms, 36 k-points, bands at 74 k-points): 14 s on 16 vCPUs (AMD EPYC).", "r²SCAN single point with band energies (16 atoms, 36 k-points, bands at 10 k-points): 20 s on 4 vCPUs (AMD EPYC).", "The learned potential PET-MAD, first guess at the structure, which DFT may not use (16 atoms): 14 s on 4 vCPUs (AMD EPYC).", "r²SCAN single point, 4 runs (16 atoms): from 23 s (36 k-points, spin-polarised) to 35 s (64 k-points) on 4 vCPUs (AMD EPYC), summing to 2.0 min.", "r²SCAN single point (16 atoms, 150 k-points): 13 s on 16 vCPUs (AMD EPYC).", "r²SCAN relaxation, 2 runs: 9 s (16 atoms, 36 k-points, 4 steps) and 2.8 min (128 atoms, 2×2×2 k-mesh, 5 steps) on 16 vCPUs (AMD EPYC).", "r²SCAN relaxation (16 atoms, 24 k-points, 5 steps): 21 s on 4 vCPUs (AMD EPYC).", "r²SCAN single point with band energies, 2 runs: 17 s (16 atoms, 36 k-points, bands at 96 k-points) and 51 s (128 atoms, 1 k-point, bands at 4 k-points) on 16 vCPUs (AMD EPYC).", "r²SCAN single point with band energies, 3 runs (16 atoms): from 12 s (8 k-points, bands at 3 k-points) to 16 s (36 k-points, bands at 5 k-points) on 4 vCPUs (AMD EPYC), summing to 42 s.", "The learned potential PET-MAD, relaxations of the shaken end members, with the choice of their supercell (128 atoms): 56 s on 4 vCPUs (AMD EPYC).", "HSE06 single point with band energies, 4 runs (16 atoms, bands at 3 k-points): from 30 s (36 k-points) to 34 s (8 k-points) on 16 vCPUs (AMD EPYC), summing to 2.1 min.", "icet and the learned potential PET-MAD, search for a special quasirandom structure, and its relaxation to start DFT from (128 atoms): 1.8 min on 4 vCPUs (AMD EPYC).", "r²SCAN+SOC single point with band energies, 2 runs (16 atoms, 8 k-points, bands at 3 k-points): 35 to 40 s each on 4 vCPUs (AMD EPYC).", "HSE06 single point with unfolded bands (128 atoms, 1 k-point, bands at 3 k-points): 40 min on 32 vCPUs (AMD EPYC).", "Together these used 24 vCPU-hours.", "Its runs, timed or not, include those on its pure end members."]}}